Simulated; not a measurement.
{"formula": "CsI", "space_group": "Pm-3m", "property": "the elastic constants, and the bulk, shear and Young's moduli", "method": {"name": "small strains, starting from the crystal as relaxed in RPBE", "program": "our DFT code", "run_in": "RPBE", "as_run": ["Our DFT code strained the relaxed crystal, in RPBE."], "in_general": "The cell is strained slightly along each independent direction, its atoms are relaxed, and the elastic constants are read from the stresses, in the ground state's own method and magnetic order. The moduli are Hill's means for a dense polycrystal at 0 K. They say how a perfect crystal gives at first, and nothing of when it yields or breaks. Our DFT code, VASP or ABINIT gives the forces and stresses, and our own scripts fit the constants to them. Outside our DFT code they also relax the atoms, and they correct VASP's stress for its cutoff."}, "notes": ["Our DFT code strained the relaxed crystal, in RPBE."], "caution": "Some of these results are doubtful; see the notes after them.", "structure": {"cell": {"a": 4.869}, "sites": [["Cs", "1a", 0, 0, 0], ["I", "1b", 0.5, 0.5, 0.5]], "relaxed_in": "RPBE", "starting_structure": "a measured one from the Crystallography Open Database"}, "values": {"bulk_modulus_in_GPa": 7, "shear_modulus_in_GPa": 3, "Young's_modulus_in_GPa": 8}, "notes_on_the_results": {"notes": ["Elastic constants in GPa (atoms relaxed under strains of about 1%): C₁₁ = 17.0, C₁₂ = 1.6, C₄₄ = 1.3.", "A polycrystal, by Hill's mean: bulk modulus 6.7 GPa, shear modulus 3.0 GPa, Young's modulus 7.7 GPa, Poisson's ratio 0.31. The crystal is so anisotropic that the mean is only a rough guide, since Reuss's and Voigt's bounds put the shear modulus between 2.0 and 3.9 GPa."]}, "run_times": {"this_calculation": ["Our DFT code, RPBE relaxation in a fixed cell for the elastic constants, 2 runs (2 atoms, 256 k-points, 1 step): 2 s each on 4 vCPUs (Intel Xeon)."]}}